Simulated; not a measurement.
{"formula": "PbPtTeO6", "space_group": "P-31c", "property": "refractive index and optical absorption", "method": {"name": "r²SCAN by independent particles, moved to HSE06's gap, without excitons, local fields, phonons or spin–orbit coupling", "program": "dft", "known_error": "In our tests on 54 crystals with direct gaps over 1.2 eV, it missed the refractive index measured below the gap by 3% on average, while Abbe numbers were about a quarter too high, and absorption near the edge was often only half the measured."}, "notes": ["If p, d or f levels of Pb, Pt and Te form a band edge, spin–orbit coupling mixes them, which can brighten a weak or forbidden transition, though not one that parity forbids.", "If this gap lies between the filled and the empty d levels of Pt, excitations within that shell can absorb light far below it.", "The onsets share the error of HSE06's gap. We have no test on such crystals, and in our tests on nine compounds of Pd, Pt or Ir without moments, none an oxide, fluoride or chloride, HSE06 missed the measured gap by 0.3 eV on average, either way.", "Coordinates of k are in the reciprocal axes of the conventional cell.", "The remaining notes are on the crystal's structure and ground state.", "In our tests on compounds of Rh, Ir, Pd, Pt or Au with oxygen or a halogen, the gap in r²SCAN was typically 30 to 50% narrower than HSE06's, which may itself be too wide.", "With spin–orbit coupling a gap in r²SCAN is usually too narrow, so it needn't be nearer the real one than the gap without."], "caution": "Some of these results are doubtful; see the notes after them.", "structure": {"cell": {"a": 5.249, "c": 10.859}, "sites": [["Pb", "2b", 0, 0, 0], ["Pt", "2c", "1/3", "2/3", 0.25], ["Te", "2d", "2/3", "1/3", 0.25], ["O", "12i", 0.0091, 0.3742, 0.6505]], "relaxed_in": "r²SCAN", "starting_structure": "a calculated one from the Alexandria database"}, "values": {"refractive_index_at_long_wavelengths": 2.22, "electronic_permittivity": 4.93, "refractive_index_at_589_nm": 2.31, "refractive_index_at_589_nm_by_polarisation": {"across c": 2.35, "along c": 2.24}, "birefringence_at_long_wavelengths": 0.101, "birefringence_at_589_nm": 0.113, "abbe_number": 17, "onset_of_direct_absorption_at_1_per_μm_eV": 3.32, "onset_above_band_gap_eV": 0.14, "onset_of_direct_absorption_at_10_per_μm_eV": 3.98, "direct_absorption_at_589_nm_per_μm": 0, "efficiency_of_an_ideal_solar_cell_0.5_μm_thick_by_direct_absorption_percent": 2.1}, "ground_state": {"method": "r²SCAN", "program": "dft", "energy_above_hull_meV_per_atom": 0, "magnetic_order": "none"}, "notes_on_the_results": {"notes": ["Every transition is moved up by 1.09 eV, which makes the least direct gap 3.28 eV, as in HSE06. The band gap in HSE06 is 3.18 eV, and without phonons nothing is absorbed between the two.", "The transition across r²SCAN's least direct gap, at a point near k = (0.62, −0.25, 0.42), is weak: its Kane energy 2|p|²/m is 0.01 eV, as a mean over polarisations. The first transition at that point whose mean Kane energy is 1 eV or more lies 2.12 eV higher.", "The polarisations' onsets lie close together: their spread, from where one reaches 1 per μm to where all do, is 0.01 eV.", "Up to 10 eV, the mean ε₂, smoothed by 0.1 eV, has peaks of 5.2 at 5.4 eV, 6.4 at 6.8 eV and 5.9 at 7.9 eV.", "Sunlight (AM1.5G) offers 1.1 mA/cm² above the band gap of 3.18 eV, of which a film 500 nm thick on a mirror, with no reflection at its front, absorbs 0.8 by direct transitions. With only the radiative loss of a perfect absorber with that gap, a film's efficiency would be 2.1%.", "Spin–orbit coupling, which is left out, narrows the least direct gap by 0.14 eV, and may move the onsets by as much."]}, "run_times": {"this_property": ["HSE06 single point with band energies (18 atoms, 48 k-points, bands at 4 k-points): 27 s on 16 vCPUs (Intel Xeon).", "r²SCAN single point with independent-particle optics (18 atoms, 75 k-points, 150 bands, k·p interpolation between the k-points): 26 s on 4 vCPUs (AMD EPYC).", "r²SCAN single point with independent-particle optics (18 atoms, 75 k-points, 1 k-point for the optics, 37 empty bands): 10 s on 4 vCPUs (AMD EPYC).", "Together these used 9.6 vCPU-minutes."]}}